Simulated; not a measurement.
{"formula": "Cs3Tl3SrBr8", "space_group": "R-3m", "property": "effective masses", "method": {"name": "r²SCAN+rVV10 without spin–orbit coupling or phonons, as the bare bands' conductivity masses, averaged over each edge's carriers at 300 K", "program": "The DFT code and BoltzTraP2 26.3.1", "known_error": "Without spin–orbit coupling, masses in compounds of Tl, Pb, Bi, Po or At can be far off, and in our tests on two lead chalcogenides were about four times the measured ones or more."}, "notes": ["A carrier's mass is the harmonic mean over directions.", "The distance to the next band is the least at one k-point, among the states within 0.1 eV of the edge.", "Spin–orbit coupling on its heavy atoms can change the masses markedly.", "Coordinates of k are in the reciprocal axes of the conventional cell.", "The remaining notes are on the crystal's structure and ground state.", "Without spin–orbit coupling, the gap in r²SCAN+rVV10 of a halide of Tl or Pb is typically about 10% too narrow.", "With spin–orbit coupling a gap in r²SCAN+rVV10 is usually too narrow, so it needn't be nearer the real one than the gap without."], "values": {"electron_mass_mₑ": 0.56, "electron_masses_by_direction_mₑ": {"in the ab plane": 0.48, "along c": 0.85}, "electron_density_of_states_mass_mₑ": 0.56, "effective_density_of_conduction_states_at_300_K_per_cm3": 1e+19, "conduction_bottom_at": "zone-boundary point k = (0, 0, 1.5)", "distance_to_the_next_conduction_band_eV": 0.36, "hole_mass_mₑ": 1.8, "hole_masses_by_direction_mₑ": {"in the ab plane": 1.5, "along c": 2.9}, "hole_density_of_states_mass_mₑ": 3.7, "effective_density_of_valence_states_at_300_K_per_cm3": 1.8e+20, "valence_top_at": "zone-boundary point k = (0.5, 0, 0.5)", "distance_to_the_next_valence_band_eV": 0.02}, "structure": {"cell": {"a": 9.469, "c": 25.001}, "sites": [["Cs", "9d", 0.5, 0, 0.5], ["Tl", "9e", 0.5, 0, 0], ["Sr", "3a", 0, 0, 0], ["Br", "6c", 0, 0, 0.2578], ["Br", "18h", 0.153, 0.847, 0.0695]], "relaxed_in": "r²SCAN+rVV10", "starting_structure": "a calculated one from the Alexandria database"}, "ground_state": {"method": "r²SCAN+rVV10", "program": "dft", "energy_above_hull_meV_per_atom": 56, "magnetic_order": "none"}, "run_times": {"this_property": ["r²SCAN+rVV10 single point with band energies, 5 runs (15 atoms, 16 k-points): from 6 s (bands at 16 k-points) to 68 s (bands at 320 k-points) on 16 vCPUs (Intel Xeon), summing to 2.9 min.", "BoltzTraP2, band interpolation and Boltzmann transport (15 atoms, 5 bands, 228 irreducible k-points): 3 s on 4 vCPUs (AMD EPYC).", "Together these used 47 vCPU-minutes."]}}